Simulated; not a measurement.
{"formula": "Sc4Pd3Ag", "space_group": "P4/mmm", "property": "orbital make-up of the electronic states", "method": {"name": "r²SCAN, with Löwdin's projections of the states", "program": "our DFT code", "known_error": "In our tests on 61 crystals, our DFT code and VASP agreed within 0.05 eV on a centre and 1 point on a share nine times in ten, but another choice of orbitals often changes a share by 10 to 60% of itself, and typically moves a centre by 0.1 eV, or by 0.3 for an early metal's d and 0.7 for a metal's p."}, "notes": ["Our DFT code projects the states on free atoms' orbitals, made orthogonal by Löwdin's method, and our own script averages over energy, so counts and shares are approximate.", "A shell's centre is the mean energy of the middle 80% of its filled states, over all its element's atoms, and its marks are the means around their 10% and 90% points. Its count includes its share of the bonds, so a formally empty shell has one too.", "Energies are from the Fermi level, and states are counted down to −12 eV, or −17 for Sc 3d. A shell may have gaps between its marks, so its centre is a mean and needn't be a level. Weight in a distant band can pull a mark far out, and the centre too.", "Densities of states are of both spins, and are converged to about 5%, except beside narrow peaks and in dips. Those at the Fermi level are averaged over about 0.1 eV, so beside a steep edge they take in its tail.", "The rest of the states lies in shells that aren't named, such as most elements' outer s, or in no orbital, as between the atoms. Most metals' empty p shells aren't projected on, so their neighbours' counts and shares take in part of that weight.", "The d shell of Sc is wide enough to take in part of the neighbours' states, so its weight in the filled states and at the Fermi level can be too high."], "caution": "The crystal's structure or ground state is in some doubt; see the notes after the results.", "values": {"filled_shells": {"Sc 3d": {"electrons_per_atom": 1.8, "centre_eV": -2.23, "lower_mark_eV": -4.8, "upper_mark_eV": -0.3}, "Pd 4d": {"electrons_per_atom": 9.3, "centre_eV": -3.63, "lower_mark_eV": -4.5, "upper_mark_eV": -2.6}, "Ag 4d": {"electrons_per_atom": 9.7, "centre_eV": -5.67, "lower_mark_eV": -5.8, "upper_mark_eV": -4.8}}, "states_at_the_fermi_level_per_eV_per_atom": 0.66, "mean_states_per_eV_per_atom_in_ranges_from_the_fermi_level": {"−1.5 to 0 eV": 0.5, "−0.3 to 0 eV": 0.62, "0 to 0.3 eV": 0.74, "0 to 1.5 eV": 1.16}, "shares_at_the_fermi_level_percent": {"Sc 3d": 57, "Pd 4d": 11, "Ag 4d": 1, "the rest": 31}, "states_at_the_fermi_level_per_eV_per_atom_of_its_element": {"Sc 3d": 0.75, "Pd 4d": 0.19, "Ag 4d": 0.078}}, "structure": {"cell": {"a": 4.707, "c": 6.626}, "sites": [["Sc", "4i", 0, 0.5, 0.2452], ["Pd", "1a", 0, 0, 0], ["Pd", "1b", 0, 0, 0.5], ["Pd", "1c", 0.5, 0.5, 0], ["Ag", "1d", 0.5, 0.5, 0.5]], "relaxed_in": "r²SCAN", "starting_structure": "a calculated one from the Alexandria database"}, "ground_state": {"method": "r²SCAN", "program": "our DFT code", "energy_above_hull_meV_per_atom": 8, "magnetic_order": "none"}, "notes_on_the_results": {"notes": ["Within 1.5 eV of the Fermi level the density of states, per eV and atom and averaged over about 0.1 eV, is highest (1.79) at +1.00 eV. It stays above half of that from +0.43 to +1.18 eV. Within 1.5 eV of the Fermi level it is lowest (0.30) at −1.20 eV.", "The remaining notes are on the crystal's structure and ground state.", "Another structure of this formula, one built by analogy with a form of Pd₃AgCd₄, in space group P4/mmm too but with its atoms arranged differently, lies 8 meV per atom below the crystal."]}, "run_times": {"this_property": ["Our DFT code, r²SCAN single point with density of states (8 atoms, 384 k-points, 1,960-point k-mesh for the density of states): 17 s on 16 vCPUs (AMD EPYC)."]}}